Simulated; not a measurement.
{"formula": "C20H15ClN2O", "space_group": "P-1", "property": "effective masses", "method": {"name": "r²SCAN+rVV10 without spin–orbit coupling or phonons, as the bare bands' conductivity masses, averaged over each edge's carriers at 300 K", "program": "The DFT code and BoltzTraP2 26.3.1", "known_error": "We have no test on crystals of molecules or on bands as narrow as its electrons', whose masses depend strongly on the functional, and whose real carriers often hop as small polarons."}, "notes": ["A carrier's mass is the harmonic mean over directions.", "The distance to the next band is the least at one k-point, among the states within 0.1 eV of the edge.", "Coordinates of k are in the reciprocal axes of the conventional cell."], "caution": "The crystal's structure or ground state is in some doubt; see the notes after the results.", "structure": {"cell": {"a": 8.826, "b": 8.867, "c": 10.777, "alpha": 77.82, "beta": 67.13, "gamma": 85.99}, "sites": [["C", "2i", 0.0071, 0.3546, 0.126], ["C", "2i", 0.0098, 0.7122, 0.4014], ["C", "2i", 0.0252, 0.4261, 0.7615], ["C", "2i", 0.0788, 0.4678, 0.1637], ["C", "2i", 0.1007, 0.8369, 0.5445], ["C", "2i", 0.105, 0.2435, 0.0551], ["C", "2i", 0.1195, 0.8254, 0.412], ["C", "2i", 0.199, 0.9377, 0.564], ["C", "2i", 0.1965, 0.4333, 0.7255], ["C", "2i", 0.2364, 0.9188, 0.2988], ["C", "2i", 0.2507, 0.4631, 0.1297], ["C", "2i", 0.261, 0.5514, 0.7636], ["C", "2i", 0.2711, 0.2437, 0.024], ["C", "2i", 0.3073, 0.3233, 0.6622], ["C", "2i", 0.3162, 0.0295, 0.4506], ["C", "2i", 0.3339, 0.0204, 0.3185], ["C", "2i", 0.3441, 0.3539, 0.0616], ["C", "2i", 0.4315, 0.5653, 0.7282], ["C", "2i", 0.4648, 0.5394, 0.3395], ["C", "2i", 0.4722, 0.3366, 0.6306], ["H", "2i", 0.0055, 0.7674, 0.6304], ["H", "2i", 0.047, 0.1581, 0.0285], ["H", "2i", 0.1486, 0.7387, 0.1903], ["H", "2i", 0.1833, 0.9459, 0.6674], ["H", "2i", 0.2064, 0.7277, 0.8726], ["H", "2i", 0.2534, 0.9153, 0.1941], ["H", "2i", 0.259, 0.2289, 0.639], ["H", "2i", 0.3073, 0.5453, 0.1602], ["H", "2i", 0.346, 0.1561, 0.9722], ["H", "2i", 0.333, 0.5256, 0.3719], ["H", "2i", 0.3941, 0.1083, 0.4647], ["H", "2i", 0.4269, 0.0893, 0.2297], ["H", "2i", 0.475, 0.3475, 0.0389], ["H", "2i", 0.444, 0.7472, 0.4192], ["H", "2i", 0.4772, 0.6589, 0.755], ["O", "2i", 0.1021, 0.3563, 0.4983], ["N", "2i", 0.0468, 0.6869, 0.2701], ["N", "2i", 0.1577, 0.6492, 0.8367], ["Cl", "2i", 0.2806, 0.8587, 0.9671]], "relaxed_in": "r²SCAN+rVV10", "starting_structure": "a measured one from the Crystallography Open Database"}, "values": {"electron_mass_mₑ": 5.0, "electron_masses_by_direction_mₑ": {"at 3° from [10−1]": 2.0, "at 13° from b": 13, "at 17° from [1−11]": 41}, "electron_density_of_states_mass_mₑ": 5.8, "effective_density_of_conduction_states_at_300_K_per_cm3": 3.5e+20, "conduction_bottom_at": "zone-boundary point k = (0.5, 0.5, 0.5)", "distance_to_the_next_conduction_band_eV": 0.16, "hole_mass_mₑ": 2.2, "hole_masses_by_direction_mₑ": {"at 10° from [10−1]": 0.91, "at 6° from [101]": 4.6, "at 5° from the normal to the ac plane": 17}, "hole_density_of_states_mass_mₑ": 2.8, "effective_density_of_valence_states_at_300_K_per_cm3": 1.2e+20, "valence_top_at": "zone-boundary point k = (0.5, 0.5, 0.5)", "distance_to_the_next_valence_band_eV": 0.2}, "ground_state": {"method": "r²SCAN+rVV10", "program": "dft", "energy_above_hull_meV_per_atom": 184, "magnetic_order": "none"}, "notes_on_the_results": {"notes": ["The remaining notes are on the crystal's structure and ground state.", "In our tests on crystals of molecules, so narrow a gap in r²SCAN+rVV10 was typically 25 to 40% narrower than HSE06's, which may itself be too narrow."]}, "run_times": {"this_property": ["r²SCAN+rVV10 single point with band energies, 5 runs (78 atoms, 18 k-points): from 17 s (bands at 42 k-points) to 3.4 min (bands at 320 k-points) on 16 vCPUs, summing to 11 min.", "BoltzTraP2, band interpolation and Boltzmann transport (78 atoms, 4 bands, 549 irreducible k-points): 4 s on 4 vCPUs (AMD EPYC).", "Together these used 2.9 vCPU-hours."]}}